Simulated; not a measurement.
{"formula": "Cs3AuI2", "space_group": "Immm", "property": "relaxed structure and formation energy", "method": {"name": "r²SCAN+rVV10", "program": "our DFT code"}, "notes": ["The values with spin–orbit coupling rest on a further run, with no atom moved. All the others leave it out. In our tests on six compounds, our DFT code and VASP differed by 0.01 eV per atom on average in the coupling's effect on the formation energy.", "The hull is built from a list of measured and predicted phases of these elements, in the same method. Most of those were relaxed by a learned potential and then loosely by DFT, which in a few left the potential's cell as it was.", "In our tests the cohesive energies of 22 transition metals missed by 0.4 eV per atom on average, and a compound carries its elements' errors in proportion.", "A label such as Cs1 counts that element's sites, in the structure's order.", "The formation energy is relative to bcc Cs, fcc Au and solid I₂.", "Our list of phases has no other structure of this formula, so none was compared.", "In our tests on compounds of Rh, Ir, Pd, Pt or Au with oxygen or a halogen, the gap in r²SCAN+rVV10 was typically 30 to 50% narrower than HSE06's, which may itself be too wide."], "values": {"formation_energy_eV_per_atom": -1.237, "energy_above_hull_meV_per_atom": 72, "cohesive_energy_eV_per_atom": 2.75, "band_gap_eV": 3.55, "gap_is_direct": false, "least_direct_gap_eV": 3.65, "density_g_per_cm3": 4.44, "volume_Å3_per_atom": 52.91, "magnetic_order": "none", "formation_energy_with_spin_orbit_eV_per_atom": -1.206, "band_gap_with_spin_orbit_eV": 3.48, "least_direct_gap_with_spin_orbit_eV": 3.54, "dimensions_of_bonding": 3, "is_polar": false, "nearest_neighbours_Å": {"Cs–Au": 3.62, "Cs–I": 3.77}, "neighbours": {"Cs1": "2 Au at 3.77 Å and 4 I at 3.80 Å", "Cs2": "2 Au at 3.62 Å and 4 I (2 at 3.77 and 2 at 3.83 Å)", "Au": "6 Cs (4 at 3.62 and 2 at 3.77 Å) [octahedron, angles 86 to 94°]", "I": "6 Cs (2 at 3.77, 2 at 3.80 and 2 at 3.83 Å) [ICs₆ octahedron]"}, "lowest_mixture_of_other_formulas": [{"formula": "CsI", "space_group": "Pm-3m", "share_of_atoms": 0.667, "formation_energy_eV_per_atom": -1.802, "structure_is_from": "the Materials Project"}, {"formula": "CsAu", "space_group": "Cmcm", "share_of_atoms": 0.333, "formation_energy_eV_per_atom": -0.321, "structure_is_from": "Alexandria"}], "energy_above_that_mixture_meV_per_atom": 72}, "structure": {"cell": {"a": 5.296, "b": 7.531, "c": 15.918}, "sites": [["Cs", "2a", 0, 0, 0], ["Cs", "4i", 0, 0, 0.345], ["Au", "2d", 0.5, 0, 0.5], ["I", "4j", 0.5, 0, 0.1711]], "relaxed_in": "r²SCAN+rVV10", "before_relaxation": {"source": "a guess, made by putting other elements into a structure that a learned potential had relaxed, and scaling its cell", "space_group": "Immm", "cell": {"a": 5.45, "b": 7.717, "c": 16.396}, "sites": [["Cs", "2a", 0, 0, 0], ["Cs", "4i", 0, 0, 0.3323], ["Au", "2d", 0.5, 0, 0.5], ["I", "4j", 0.5, 0, 0.1666]]}}, "notes_on_the_results": {"notes": ["DFT reaches this structure both by itself and after a learned potential has taken the relaxation's first steps. No distortion of lower symmetry was looked for, except any that an order of spins or orbitals brings, so the crystal may be unstable against one.", "The CsAu in the mixture lies 4 meV per atom below a measured form, which is in space group Pm-3m (COD 1517937).", "No moments survive from a start with parallel spins.", "The band gap is indirect, from the zone-boundary point k = (0.5, 0.5, 0) to the zone-boundary point k = (0, 0.5, 0.5). The least direct gap lies at the zone-boundary point k = (0, 0.5, 0.5). Here k is in the reciprocal axes of the conventional cell."], "on_the_method": {"known_error": "On compounds with a large volume per atom in our tests, it missed measured formation enthalpies by 0.06 eV per atom and volumes by 1.7% on average. Its competing phases and elements may have used any of our builds. Put on one zero, their energies agreed within 0.13 meV per atom in nine of ten, but about one magnetic run in fifty ended in another state."}}, "run_times": {"relaxation_and_ground_state": ["The learned potential PET-MAD, first guess at the structure, which DFT may not use (6 atoms): 12 s on 4 vCPUs (Intel Xeon).", "Our DFT code, r²SCAN+rVV10 single point, 3 runs (6 atoms, 24 k-points): from 9 s to 15 s (both of those: spin-polarised) on 4 vCPUs (Intel Xeon), summing to 35 s.", "Our DFT code, r²SCAN+rVV10 relaxation, 2 runs (6 atoms, 24 k-points): 17 s (4 steps) and 19 s (5 steps) on 4 vCPUs (Intel Xeon).", "Our DFT code, r²SCAN+rVV10 relaxation (6 atoms, 135 k-points, 4 steps): 9 s on 16 vCPUs (Intel Xeon).", "Our DFT code, r²SCAN+rVV10 single point with band energies, 3 runs (6 atoms, 36 k-points): from 9 s (bands at 15 k-points) to 25 s (bands at 49 k-points) on 4 vCPUs (Intel Xeon), summing to 56 s.", "Our DFT code, r²SCAN+rVV10+SOC single point with band energies (6 atoms, 24 k-points, bands at 10 k-points): 7 s on 16 vCPUs (Intel Xeon).", "Together these used 14 vCPU-minutes."]}}